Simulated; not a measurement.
{"formula": "SbI3", "space_group": "R-3", "property": "electronic permittivity and Born charges", "method": {"name": "HSE06 perturbation theory, with the ions held, on the structure from r²SCAN+rVV10", "program": "dft", "known_error": "In our tests of HSE06 on 19 crystals without moments, the electronic permittivity was typically 2% from the measured one, and at worst 35% too low."}, "notes": ["The indices and the reflectance, at normal incidence, hold well below the gap and above the vibrations, and the polarisability is by Clausius and Mossotti's relation. A single permittivity is a mean over directions, and the single index and the reflectance follow from the mean electronic permittivity. The principal indices are listed lowest first, and the birefringence is their spread.", "Tensors have x along a and y in the plane of a and b, and a Born tensor is that of the atom at its site's listed position, with a row for each direction of the field.", "The structure's stability wasn't tested in HSE06.", "The values leave out spin–orbit coupling.", "The remaining notes are on the crystal's structure and ground state.", "The gap of a halide in r²SCAN+rVV10 is typically 25 to 35% too narrow, by our tests.", "With spin–orbit coupling a gap in r²SCAN+rVV10 is usually too narrow, so it needn't be nearer the real one than the gap without."], "structure": {"cell": {"a": 7.424, "c": 20.703}, "sites": [["Sb", "6c", 0, 0, 0.1683], ["I", "18f", 0.0058, 0.3366, 0.919]], "relaxed_in": "r²SCAN+rVV10", "starting_structure": "a measured one from the Crystallography Open Database"}, "values": {"electronic_permittivity": 6.62, "refractive_index": 2.57, "principal_refractive_indices": [2.324, 2.688, 2.688], "birefringence": 0.363, "reflectance_below_the_gap": 0.194, "electronic_polarisability_Å3_per_formula_unit": 25.6, "electronic_permittivity_tensor": [[7.22, 0, 0], [0, 7.22, 0], [0, 0, 5.4]], "born_charges_e": [{"site": "Sb", "mean": 4.86, "tensor": [[5.9, 0.01, 0], [-0.01, 5.9, 0], [0, 0, 2.79]]}, {"site": "I", "mean": -1.62, "tensor": [[-0.87, -0.03, 0.85], [-0.03, -3.06, -0.01], [0.59, -0.01, -0.93]]}]}, "measured": ["Measured: electronic permittivity 5.3 (in the basal plane).", "Measured: electronic permittivity 4.4 (along c).", "Measured: refractive index 2.78 (at 589 nm, 298 K).", "Measured: size of the birefringence 0.46 (single crystal, at 700 nm, 295 K, uniaxial negative)."], "ground_state": {"method": "r²SCAN+rVV10", "program": "dft", "energy_above_hull_meV_per_atom": 0, "magnetic_order": "none"}, "run_times": {"this_property": ["HSE06 single point (8 atoms, 16 k-points): 12 s on 16 vCPUs (AMD EPYC).", "HSE06 DFPT permittivity and Born charges with their ground state (8 atoms, 16 k-points, further k-points of its own for the field's response): 2.3 min on 16 vCPUs (AMD EPYC).", "Together these used 39 vCPU-minutes."]}}